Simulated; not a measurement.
{"formula": "Ca2NiP2", "space_group": "C2/m", "property": "optical response and colour of a metal", "method": {"name": "r²SCAN", "program": "dft", "known_error": "In our tests on 21 metals, its reflectance near 633 nm missed the measured one by 4 percentage points in the median, but by 19 to 28 in copper, TiN and AuAl₂, and in an earlier test by 38 in VN."}, "notes": ["The spectrum is that of independent particles, without local fields or spin–orbit coupling. The free electrons' damping isn't calculated, but taken as 0.1 eV. The transitions between bands are smeared by 0.1 eV, and their lifetimes, which would smooth peaks and dips, are left out.", "A reflectance is a flat surface's at normal incidence, and the colour is that of its mirror reflection in daylight. They and ε are means over polarisations. The film is free-standing and has that mean ε, and the sunlight is AM1.5G. The sphere is far smaller than the wavelength, and a value for a range is a mean over photon energy.", "The lowest plasmon is taken as the first energy at which ε₁ rises through zero with an ε₂ under 2, or under 5 if that zero is sharp. The strongest peak of energy loss can lie far higher. Over 8 eV ε₁ often grazes zero, so the plasmon can be many eV wide, and another zero could have counted. Its energy hasn't been tested against measurement."], "structure": {"cell": {"a": 10.651, "b": 3.821, "c": 10.192, "beta": 109.2}, "sites": [["Ca", "4i", 0.0887, 0, 0.4019], ["Ca", "4i", 0.3033, 0, 0.8598], ["Ni", "4i", 0.4276, 0, 0.1778], ["P", "4i", 0.0395, 0, 0.9092], ["P", "4i", 0.3469, 0, 0.3509]], "relaxed_in": "r²SCAN", "starting_structure": "a calculated one from the Alexandria database"}, "values": {"unscreened_plasma_energy_of_free_electrons_eV": 2.63, "least_unscreened_plasma_energy_over_polarisations_eV": 0.95, "polarisation_of_plasmon_and_onset": "in the direction in which the crystal conducts best", "lowest_plasmon_eV": 15.51, "interband_onset_eV": null, "reflectance_percent": {"450 nm": 34, "550 nm": 36, "633 nm": 35, "650 nm": 35}, "permittivity_at_633_nm": {"ε1": 6.0, "ε2": 10}, "interband_ε2": {"0.5 eV": 6.8, "0.75 eV": 11, "1 eV": 9.6, "1.25 eV": 7.7, "1.5 eV": 12, "2 eV": 10, "3 eV": 8.0, "5 eV": 6.1}, "colour_CIELAB": {"L*": 66, "a*": -2, "b*": 2, "C*": 3}, "sunlight_absorbed_by_an_opaque_piece_percent": 60, "daylight_through_a_10_nm_film_percent": 42, "width_of_hyperbolic_range_eV": 0.3, "absorption_of_a_small_sphere_in_water_um2_per_um3": {"400 to 700 nm": 17, "700 to 1350 nm": 7.6}, "mean_interband_ε2_from_800_to_2500_nm": 9.6}, "ground_state": {"method": "r²SCAN", "program": "dft", "energy_above_hull_meV_per_atom": 47, "magnetic_order": "none"}, "notes_on_the_results": {"notes": ["The free electrons' plasma energy is 2.63 eV (4.1 along b, 1.8 at 6° from a and 1.0 nearly perpendicular to the ab plane). The plasmon is given for light polarised in the direction in which the crystal conducts best. That polarisation's ε₁ first rises through zero at 1.82 eV, but with an ε₂ of 5.3 that is too damped to count as a plasmon. The lowest zero that is sharp, or has little loss, is the plasmon at 15.51 eV.", "Up to 8 eV, the mean ε₂ of the transitions between bands has local peaks of 11 at 0.8 eV, 12 at 1.5 eV and 8.2 at 4.0 eV. For light polarised in the direction in which the crystal conducts best, the ε₂ of the transitions between bands is already over 1 at 0.3 eV, the lowest energy that is looked at, so no onset is given. A clear window, in which it stays under 1 just above the plasmon, is looked for only where the plasmon lies under 5 eV.", "At 633 nm, by axis, ε is 1.2 + 5.9i along b, 6.6 + 11i at 30° from c and 10 + 13i at 11° from a. Depending on the polarisation, the reflectance runs from 27 to 49%, a contrast of 22 points.", "Between 0.5 and 5 eV, a small sphere of it in water absorbs with its most prominent peak at 1.72 eV, where its cross-section for each volume is 14 μm² per μm³ and ε is −1.5 + 5.6i for the polarisation that absorbs most. By 5 eV that cross-section has risen further, to 48. The sphere's plasmon needs ε₁ near −3.5 and a small ε₂.", "From 0.36 eV to 0.66 eV the crystal is hyperbolic: ε₁ is negative for one polarisation and positive for another, and in both larger in size than ε₂. The loss matters least at 0.54 eV, where ε is −43 + 23i along b and 16 + 9.0i along c. Its lower end is set by the positive ε₁, and just beyond it ε is 9.7 + 10i nearly perpendicular to the ab plane. Its upper end is set by the negative ε₁, and just beyond it ε is −24 + 24i along b."]}, "run_times": {"this_property": ["r²SCAN single point with independent-particle optics (10 atoms, 288 k-points, 136 bands, k·p interpolation between the k-points): 2.3 min on 4 vCPUs (AMD EPYC)."]}}